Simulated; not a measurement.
{"formula": "ZrCuSn", "space_group": "Pnma", "property": "Mössbauer parameters", "of": {"nucleus": "119Sn"}, "method": {"name": "r²SCAN", "program": "dft", "known_error": "In our tests its isomer shifts missed 27 measured ones by 0.12 mm/s on average, and its splittings were typically a quarter off, and too large for tin(II)."}, "notes": ["The parameters are for atoms at rest. Velocities are for the γ ray of 23.87 keV. The splitting has the sign of eQVzz, for the excited level's tabulated quadrupole moment Q of −132 mb (Stone, IAEA, INDC(NDS)-0833, 2021).", "The isomer shift is against CaSnO₃ or SnO₂, from the density at the nucleus by a straight line that is fitted to the measured shifts of 27 sites. How well it ranks similar crystals hasn't been tested.", "Spin–orbit coupling is left out, which can move the gradients at and beside Sn. In our tests it moved some heavy elements' by next to nothing, and Bi's in Bi₂Se₃ by over half."], "caution": "The crystal's structure or ground state is in some doubt; see the notes after the results.", "values": {"sites": {"Sn": {"isomer_shift_mm_per_s": 1.53, "quadrupole_splitting_mm_per_s": -0.68, "Vzz_1e21_V_per_m2": 8.17, "asymmetry": 0.1, "Vzz_axis": "at 69° to its shortest bond (to Cu)"}}}, "structure": {"cell": {"a": 6.693, "b": 4.332, "c": 7.711}, "sites": [["Zr", "4c", 0.0006, 0.25, 0.2129], ["Cu", "4c", 0.3065, 0.25, 0.9129], ["Sn", "4c", 0.2191, 0.25, 0.5871]], "relaxed_in": "r²SCAN", "starting_structure": "a calculated one from the Materials Project"}, "ground_state": {"method": "r²SCAN", "program": "dft", "energy_above_hull_meV_per_atom": 0, "magnetic_order": "none"}, "notes_on_the_results": {"notes": ["By Löwdin's projections, Sn's valence shell holds 1.36 s and 3.37 p electrons, of which the p orbital along the axis of Vzz holds 1.08 electrons, and the two across it 1.15 each on average. These counts move charge from anions to cations, so they compare only between sites with like neighbours, and to about 0.03 electron. In our tests an imbalance of under 0.2 electron followed the gradient poorly. In a few test crystals an s electron was worth about +3.6 mm/s of shift, and a p electron −0.4.", "The remaining notes are on the crystal's structure and ground state.", "Learned potentials relaxed some other structures of this formula and put them higher, and DFT didn't calculate them, so one may still be lower."]}, "run_times": {"this_property": ["r²SCAN single point with electric field gradients, 2 runs (12 atoms): 13 s (400 k-points) and 20 s (840 k-points) on 16 vCPUs (AMD EPYC).", "r²SCAN single point (12 atoms, 400 k-points): 15 s on 16 vCPUs (AMD EPYC).", "Together these used 13 vCPU-minutes."]}}